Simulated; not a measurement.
{"formula": "TaMo3", "space_group": "Immm", "property": "orbital make-up of the electronic states", "method": {"name": "r²SCAN, with Löwdin's projections of the states", "program": "our DFT code", "known_error": "In our tests on 61 crystals, our DFT code and VASP agreed within 0.05 eV on a centre and 1 point on a share nine times in ten, but another choice of orbitals often changes a share by 10 to 60% of itself, and typically moves a centre by 0.1 eV, or by 0.3 for an early metal's d and 0.7 for a metal's p."}, "notes": ["Our DFT code projects the states on free atoms' orbitals, made orthogonal by Löwdin's method, and our own script averages over energy, so counts and shares are approximate.", "A shell's centre is the mean energy of the middle 80% of its filled states, over all its element's atoms, and its marks are the means around their 10% and 90% points. Its count includes its share of the bonds, so a formally empty shell has one too.", "Energies are from the Fermi level, and states are counted down to −17 eV. A shell may have gaps between its marks, so its centre is a mean and needn't be a level. Weight in a distant band can pull a mark far out, and the centre too.", "Densities of states are of both spins, and are converged to about 5%, except beside narrow peaks and in dips. Those at the Fermi level are averaged over about 0.1 eV, so beside a steep edge they take in its tail.", "The rest of the states lies in shells that aren't named, such as most elements' outer s, or in no orbital, as between the atoms. Most metals' empty p shells aren't projected on, so their neighbours' counts and shares take in part of that weight.", "These states are calculated without spin–orbit coupling, which would split Ta 5d."], "structure": {"cell": {"a": 3.184, "b": 4.501, "c": 9.013}, "sites": [["Ta", "2a", 0, 0, 0], ["Mo", "2c", 0.5, 0.5, 0], ["Mo", "4j", 0.5, 0, 0.2538]], "relaxed_in": "r²SCAN", "starting_structure": "a calculated one, made by putting other elements into a structure from the Materials Project or the Crystallography Open Database and relaxing it with the learned potential PET-OMat"}, "values": {"filled_shells": {"Ta 5d": {"electrons_per_atom": 3.9, "centre_eV": -2.5, "lower_mark_eV": -4.4, "upper_mark_eV": -0.8}, "Mo 4d": {"electrons_per_atom": 5.2, "centre_eV": -2.59, "lower_mark_eV": -4.4, "upper_mark_eV": -0.9}}, "states_at_the_fermi_level_per_eV_per_atom": 0.43, "mean_states_per_eV_per_atom_in_ranges_from_the_fermi_level": {"−1.5 to 0 eV": 0.92, "−0.3 to 0 eV": 0.43, "0 to 0.3 eV": 0.47, "0 to 1.5 eV": 0.66}, "shares_at_the_fermi_level_percent": {"Mo 4d": 63, "Ta 5d": 18, "the rest": 19}, "states_at_the_fermi_level_per_eV_per_atom_of_its_element": {"Ta 5d": 0.31, "Mo 4d": 0.36}}, "ground_state": {"method": "r²SCAN", "program": "our DFT code", "energy_above_hull_meV_per_atom": 10, "magnetic_order": "none"}, "notes_on_the_results": {"notes": ["Within 1.5 eV of the Fermi level the density of states, per eV and atom and averaged over about 0.1 eV, is highest (1.70) at −1.45 eV. Within 1.5 eV of the Fermi level it is lowest (0.40) at −0.05 eV.", "The remaining notes are on the crystal's structure and ground state.", "Another structure of this formula, one from Alexandria in space group Imma, lies 8 meV per atom below the crystal."]}, "run_times": {"this_property": ["Our DFT code, r²SCAN single point with density of states (4 atoms, 12×12×12 k-mesh, 22×22×22 k-mesh for the density of states): 19 s on 16 vCPUs (AMD EPYC)."]}}